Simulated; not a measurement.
{"series": "Monolayers of SnS's type, with Sn and X above, Pb and S below", "what_changes": "the element X", "about": "These values are gathered from the members' own records, and the series may have further members that aren't given here. A pair of members is compared in the methods that have both. The methods disagree on it if two put it in opposite orders, each by more than any stated margin, and it's otherwise too close to tell if one is within that margin. Signs are counted likewise. A percentage is null where the mean size is within the margin. Agreement between methods doesn't show that they're right.", "quantities": [{"quantity": "the size of the polarisation along x, in pC/m", "methods_and_checks": ["Plane-wave PAW DFT in VASP, for free-standing layers with static nuclei, each in its method's own structure. Any values in HSE06 or the RPA are instead single points on the r²SCAN+rVV10 structures. Each layer's type of structure is assumed, and it may never have been made in that form. The layer has two puckered planes, in a rectangular cell of 4 atoms. Its polar shift is the metals' along x (armchair), against the chalcogens that they face across the layer. The barrier is the top of the path over the polar form, with that form's lattice held. A free lattice could instead turn its polar axis by way of the form with the shift along the diagonal, which lies far lower. Polarisations, energies and gaps weren't checked against measurements. r²SCAN+rVV10's polar displacements are 21% off those measured in bulk crystals."], "members": [{"member": "PbSnSSe (Sn and Se above, Pb and S below)", "r²SCAN+rVV10": 159.0, "r²SCAN": 214.0, "HSE06": 157.0, "PBEsol": 0.0, "LDA": 0.0}, {"member": "PbSnS₂ (Sn and S above, Pb and S below)", "note": "Its own record lists a doubt.", "r²SCAN+rVV10": 214.0, "r²SCAN": 249.0, "PBEsol": 108.0, "LDA": 94.0, "HSE06": 213.0}], "agreement": {"margin": 2.0, "all methods": {"on_each_member's_sign": {"agree": 1, "disagree": 0, "too_close_to_tell": 1}, "on_each_pair's_order": {"agree": 1, "disagree": 0}}, "r²SCAN against r²SCAN+rVV10": {"on_each_member's_sign": {"agree": 2, "disagree": 0}, "on_each_pair's_order": {"agree": 1, "disagree": 0}, "mean_difference": 45.0, "mean_absolute_difference_as_percent_of_the_mean_size": 24.1, "mean_absolute_difference_in_changes_between_members_as_percent_of_their_mean_size": 36.4}, "HSE06 against r²SCAN+rVV10": {"on_each_member's_sign": {"agree": 2, "disagree": 0}, "on_each_pair's_order": {"agree": 1, "disagree": 0}, "mean_difference": -1.5, "mean_absolute_difference_as_percent_of_the_mean_size": 0.8, "mean_absolute_difference_in_changes_between_members_as_percent_of_their_mean_size": 1.8}, "PBEsol against r²SCAN+rVV10": {"on_each_member's_sign": {"agree": 1, "disagree": 0, "too_close_to_tell": 1}, "on_each_pair's_order": {"agree": 1, "disagree": 0}, "mean_difference": -132.0, "mean_absolute_difference_as_percent_of_the_mean_size": 71.0, "mean_absolute_difference_in_changes_between_members_as_percent_of_their_mean_size": 96.4}, "LDA against r²SCAN+rVV10": {"on_each_member's_sign": {"agree": 1, "disagree": 0, "too_close_to_tell": 1}, "on_each_pair's_order": {"agree": 1, "disagree": 0}, "mean_difference": -140.0, "mean_absolute_difference_as_percent_of_the_mean_size": 74.8, "mean_absolute_difference_in_changes_between_members_as_percent_of_their_mean_size": 70.9}}}, {"quantity": "the barrier to uniform reversal with the lattice held, in meV per cell", "methods_and_checks": ["Plane-wave PAW DFT in VASP, for free-standing layers with static nuclei, each in its method's own structure. Any values in HSE06 or the RPA are instead single points on the r²SCAN+rVV10 structures. Each layer's type of structure is assumed, and it may never have been made in that form. The layer has two puckered planes, in a rectangular cell of 4 atoms. Its polar shift is the metals' along x (armchair), against the chalcogens that they face across the layer. The barrier is the top of the path over the polar form, with that form's lattice held. A free lattice could instead turn its polar axis by way of the form with the shift along the diagonal, which lies far lower. Polarisations, energies and gaps weren't checked against measurements. r²SCAN+rVV10's polar displacements are 21% off those measured in bulk crystals."], "members": [{"member": "PbSnSSe (Sn and Se above, Pb and S below)", "r²SCAN+rVV10": 4.42, "r²SCAN": 17.54, "HSE06": 4.84}, {"member": "PbSnS₂ (Sn and S above, Pb and S below)", "note": "Its own record lists a doubt.", "r²SCAN+rVV10": 23.63, "r²SCAN": 42.17, "LDA": 1.0, "HSE06": 23.64}], "agreement": {"margin": 0.5, "all methods": {"on_each_member's_sign": {"agree": 2, "disagree": 0}, "on_each_pair's_order": {"agree": 1, "disagree": 0}}, "r²SCAN against r²SCAN+rVV10": {"on_each_member's_sign": {"agree": 2, "disagree": 0}, "on_each_pair's_order": {"agree": 1, "disagree": 0}, "mean_difference": 15.8, "mean_absolute_difference_as_percent_of_the_mean_size": 112.9, "mean_absolute_difference_in_changes_between_members_as_percent_of_their_mean_size": 28.2}, "HSE06 against r²SCAN+rVV10": {"on_each_member's_sign": {"agree": 2, "disagree": 0}, "on_each_pair's_order": {"agree": 1, "disagree": 0}, "mean_difference": 0.215, "mean_absolute_difference_as_percent_of_the_mean_size": 1.5, "mean_absolute_difference_in_changes_between_members_as_percent_of_their_mean_size": 2.1}}}, {"quantity": "the energy with no polar shift over the polar form's, on that form's lattice, in meV per cell", "methods_and_checks": ["Plane-wave PAW DFT in VASP, for free-standing layers with static nuclei, each in its method's own structure. Any values in HSE06 or the RPA are instead single points on the r²SCAN+rVV10 structures. Each layer's type of structure is assumed, and it may never have been made in that form. The layer has two puckered planes, in a rectangular cell of 4 atoms. Its polar shift is the metals' along x (armchair), against the chalcogens that they face across the layer. The barrier is the top of the path over the polar form, with that form's lattice held. A free lattice could instead turn its polar axis by way of the form with the shift along the diagonal, which lies far lower. Polarisations, energies and gaps weren't checked against measurements. r²SCAN+rVV10's polar displacements are 21% off those measured in bulk crystals."], "members": [{"member": "PbSnSSe (Sn and Se above, Pb and S below)", "r²SCAN+rVV10": 5.52, "r²SCAN": 21.32, "PBEsol": 0.01, "LDA": 0.01, "HSE06": 6.29}, {"member": "PbSnS₂ (Sn and S above, Pb and S below)", "note": "Its own record lists a doubt.", "r²SCAN+rVV10": 36.0, "r²SCAN": 59.9, "PBEsol": 2.97, "LDA": 1.41, "HSE06": 35.42}], "agreement": {"margin": 0.5, "all methods": {"on_each_member's_sign": {"agree": 1, "disagree": 0, "too_close_to_tell": 1}, "on_each_pair's_order": {"agree": 1, "disagree": 0}}, "r²SCAN against r²SCAN+rVV10": {"on_each_member's_sign": {"agree": 2, "disagree": 0}, "on_each_pair's_order": {"agree": 1, "disagree": 0}, "mean_difference": 19.9, "mean_absolute_difference_as_percent_of_the_mean_size": 95.6, "mean_absolute_difference_in_changes_between_members_as_percent_of_their_mean_size": 26.6}, "PBEsol against r²SCAN+rVV10": {"on_each_member's_sign": {"agree": 1, "disagree": 0, "too_close_to_tell": 1}, "on_each_pair's_order": {"agree": 1, "disagree": 0}, "mean_difference": -19.3, "mean_absolute_difference_as_percent_of_the_mean_size": 92.8, "mean_absolute_difference_in_changes_between_members_as_percent_of_their_mean_size": 90.3}, "LDA against r²SCAN+rVV10": {"on_each_member's_sign": {"agree": 1, "disagree": 0, "too_close_to_tell": 1}, "on_each_pair's_order": {"agree": 1, "disagree": 0}, "mean_difference": -20.1, "mean_absolute_difference_as_percent_of_the_mean_size": 96.6, "mean_absolute_difference_in_changes_between_members_as_percent_of_their_mean_size": 95.4}, "HSE06 against r²SCAN+rVV10": {"on_each_member's_sign": {"agree": 2, "disagree": 0}, "on_each_pair's_order": {"agree": 1, "disagree": 0}, "mean_difference": 0.095, "mean_absolute_difference_as_percent_of_the_mean_size": 3.3, "mean_absolute_difference_in_changes_between_members_as_percent_of_their_mean_size": 4.4}}}, {"quantity": "the polar shift along x, in Å", "methods_and_checks": ["Plane-wave PAW DFT in VASP, for free-standing layers with static nuclei, each in its method's own structure. Any values in HSE06 or the RPA are instead single points on the r²SCAN+rVV10 structures. Each layer's type of structure is assumed, and it may never have been made in that form. The layer has two puckered planes, in a rectangular cell of 4 atoms. Its polar shift is the metals' along x (armchair), against the chalcogens that they face across the layer. The barrier is the top of the path over the polar form, with that form's lattice held. A free lattice could instead turn its polar axis by way of the form with the shift along the diagonal, which lies far lower. Polarisations, energies and gaps weren't checked against measurements. r²SCAN+rVV10's polar displacements are 21% off those measured in bulk crystals."], "members": [{"member": "PbSnSSe (Sn and Se above, Pb and S below)", "r²SCAN+rVV10": 0.185, "r²SCAN": 0.265, "PBEsol": 0.0, "LDA": -0.002}, {"member": "PbSnS₂ (Sn and S above, Pb and S below)", "note": "Its own record lists a doubt.", "r²SCAN+rVV10": 0.263, "r²SCAN": 0.319, "PBEsol": 0.12, "LDA": 0.099}], "agreement": {"margin": 0.01, "all methods": {"on_each_member's_sign": {"agree": 1, "disagree": 0, "too_close_to_tell": 1}, "on_each_pair's_order": {"agree": 1, "disagree": 0}}, "r²SCAN against r²SCAN+rVV10": {"on_each_member's_sign": {"agree": 2, "disagree": 0}, "on_each_pair's_order": {"agree": 1, "disagree": 0}, "mean_difference": 0.068, "mean_absolute_difference_as_percent_of_the_mean_size": 30.4, "mean_absolute_difference_in_changes_between_members_as_percent_of_their_mean_size": 30.8}, "PBEsol against r²SCAN+rVV10": {"on_each_member's_sign": {"agree": 1, "disagree": 0, "too_close_to_tell": 1}, "on_each_pair's_order": {"agree": 1, "disagree": 0}, "mean_difference": -0.164, "mean_absolute_difference_as_percent_of_the_mean_size": 73.2, "mean_absolute_difference_in_changes_between_members_as_percent_of_their_mean_size": 53.8}, "LDA against r²SCAN+rVV10": {"on_each_member's_sign": {"agree": 1, "disagree": 0, "too_close_to_tell": 1}, "on_each_pair's_order": {"agree": 1, "disagree": 0}, "mean_difference": -0.175, "mean_absolute_difference_as_percent_of_the_mean_size": 78.3, "mean_absolute_difference_in_changes_between_members_as_percent_of_their_mean_size": 29.5}}}, {"quantity": "the gap, in eV", "methods_and_checks": ["Plane-wave PAW DFT in VASP, for free-standing layers with static nuclei, each in its method's own structure. Any values in HSE06 or the RPA are instead single points on the r²SCAN+rVV10 structures. Each layer's type of structure is assumed, and it may never have been made in that form. The layer has two puckered planes, in a rectangular cell of 4 atoms. Its polar shift is the metals' along x (armchair), against the chalcogens that they face across the layer. The barrier is the top of the path over the polar form, with that form's lattice held. A free lattice could instead turn its polar axis by way of the form with the shift along the diagonal, which lies far lower. Polarisations, energies and gaps weren't checked against measurements. r²SCAN+rVV10's polar displacements are 21% off those measured in bulk crystals."], "members": [{"member": "PbSnSSe (Sn and Se above, Pb and S below)", "r²SCAN+rVV10": 1.37, "r²SCAN": 1.453, "PBEsol": 0.842, "LDA": 0.803, "HSE06": 1.585}, {"member": "PbSnS₂ (Sn and S above, Pb and S below)", "note": "Its own record lists a doubt.", "r²SCAN+rVV10": 1.783, "r²SCAN": 1.86, "PBEsol": 1.277, "LDA": 1.246, "HSE06": 2.093}], "agreement": {"margin": 0.02, "all methods": {"on_each_member's_sign": {"agree": 2, "disagree": 0}, "on_each_pair's_order": {"agree": 1, "disagree": 0}}, "r²SCAN against r²SCAN+rVV10": {"on_each_member's_sign": {"agree": 2, "disagree": 0}, "on_each_pair's_order": {"agree": 1, "disagree": 0}, "mean_difference": 0.08, "mean_absolute_difference_as_percent_of_the_mean_size": 5.1, "mean_absolute_difference_in_changes_between_members_as_percent_of_their_mean_size": 1.5}, "PBEsol against r²SCAN+rVV10": {"on_each_member's_sign": {"agree": 2, "disagree": 0}, "on_each_pair's_order": {"agree": 1, "disagree": 0}, "mean_difference": -0.517, "mean_absolute_difference_as_percent_of_the_mean_size": 32.8, "mean_absolute_difference_in_changes_between_members_as_percent_of_their_mean_size": 5.3}, "LDA against r²SCAN+rVV10": {"on_each_member's_sign": {"agree": 2, "disagree": 0}, "on_each_pair's_order": {"agree": 1, "disagree": 0}, "mean_difference": -0.552, "mean_absolute_difference_as_percent_of_the_mean_size": 35.0, "mean_absolute_difference_in_changes_between_members_as_percent_of_their_mean_size": 7.3}, "HSE06 against r²SCAN+rVV10": {"on_each_member's_sign": {"agree": 2, "disagree": 0}, "on_each_pair's_order": {"agree": 1, "disagree": 0}, "mean_difference": 0.262, "mean_absolute_difference_as_percent_of_the_mean_size": 16.7, "mean_absolute_difference_in_changes_between_members_as_percent_of_their_mean_size": 23.0}}}]}